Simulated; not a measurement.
{"formula": "ScZrNi2Sb2", "space_group": "I-42d", "property": "Mössbauer parameters", "of": {"nucleus": "121Sb"}, "method": {"name": "r²SCAN", "program": "dft", "known_error": "In our tests its isomer shifts missed 16 measured ones by 0.5 mm/s on average, and its quadrupole couplings missed 83 measured ones of various elements, three of them Sb's, by 10% in the median."}, "notes": ["The parameters are for atoms at rest. Velocities are for the γ ray of 37.13 keV. The coupling is eQVzz, for the ground level's tabulated quadrupole moment Q of −543 mb (Stone, IAEA, INDC(NDS)-0833, 2021).", "The isomer shift is against InSb, from the density at the nucleus by a straight line that is fitted to the measured shifts of 16 sites. In our tests that line put InSb itself at +0.47 mm/s, and not at zero. How well it ranks similar crystals hasn't been tested.", "Spin–orbit coupling is left out, which can move the gradients at and beside Sb. In our tests it moved some heavy elements' by next to nothing, and Bi's in Bi₂Se₃ by over half."], "structure": {"cell": {"a": 6.094, "c": 12.187}, "sites": [["Sc", "4a", 0, 0, 0], ["Zr", "4b", 0, 0, 0.5], ["Ni", "8d", 0.2551, 0.25, 0.125], ["Sb", "8c", 0, 0, 0.2475]], "relaxed_in": "r²SCAN", "starting_structure": "a guess, made by putting other elements into another crystal's structure, and relaxing or resizing it with learned potentials"}, "values": {"sites": {"Sb": {"isomer_shift_mm_per_s": 2.64, "quadrupole_coupling_mm_per_s": 0.29, "Vzz_1e21_V_per_m2": -0.67, "asymmetry": 0.4, "Vzz_axis": "at right angles to c"}}}, "ground_state": {"method": "r²SCAN", "program": "dft", "energy_above_hull_meV_per_atom": 4, "magnetic_order": "none"}, "notes_on_the_results": {"notes": ["By Löwdin's projections, Sb's valence shell holds 1.53 s and 3.90 p electrons, of which the p orbital along the axis of Vzz holds 1.29 electrons, and the two across it 1.31 each on average. These counts move charge from anions to cations, so they compare only between sites with like neighbours, and to about 0.03 electron. In our tests an imbalance of under 0.2 electron followed the gradient poorly. In a few test crystals an s electron was worth about −19 mm/s of shift, and a p electron +1."]}, "run_times": {"this_property": ["r²SCAN single point with electric field gradients (12 atoms, 864 k-points): 23 s on 16 vCPUs (AMD EPYC).", "r²SCAN single point with electric field gradients (12 atoms, 392 k-points): 42 s on 4 vCPUs (AMD EPYC).", "r²SCAN single point (12 atoms, 392 k-points): 56 s on 4 vCPUs (AMD EPYC).", "Together these used 13 vCPU-minutes."]}}